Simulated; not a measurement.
{"formula": "Mg", "space_group": "P6_3/mmc", "property": "the optical frequencies, with the atoms that move in each", "method": {"name": "lattice dynamics at Γ, starting from the crystal as relaxed in BEEF-vdW", "program": "VASP 6.6.1", "run_in": "BEEF-vdW", "as_run": ["VASP calculated the vibrations at Γ from displacements in BEEF-vdW, for the relaxed crystal."], "in_general": "The harmonic frequencies at the zone centre of the primitive cell are calculated in the ground state's own method and magnetic order, for a metal or an insulator. They leave out the longitudinal shift, anharmonicity and the rest of the zone, so they can't show that a crystal is stable. Against 15 or more crystals' measurements, r²SCAN's and HSE06's highest frequency was typically 2 or 3% off, more if soft. Our DFT code gives the force constants, or VASP the forces on displaced atoms, from which our own scripts take them. The scripts impose the crystal's symmetry and the acoustic sum rule, and find the modes."}, "notes": ["VASP calculated the vibrations at Γ from displacements in BEEF-vdW, for the relaxed crystal."], "values": {"lowest_optical_vibration_at_Γ_in_cm⁻¹": 121, "highest_vibration_at_Γ_without_the_longitudinal_shift_in_cm⁻¹": 234}, "structure": {"cell": {"a": 3.186, "c": 5.232}, "sites": [["Mg", "2c", "1/3", "2/3", 0.25]], "relaxed_in": "BEEF-vdW", "starting_structure": "a measured one from the Crystallography Open Database"}, "notes_on_the_results": {"notes": ["Optical vibrations at Γ in cm⁻¹: 121 (×2), 234.", "The root mean square of all the frequencies at Γ, with the three acoustic ones as zero, is 118 cm⁻¹."]}, "run_times": {"this_calculation": ["VASP, BEEF-vdW forces in one displaced cell for Γ phonons, 2 runs (2 atoms, 5,733 k-points): 99 s to 2.1 min each on 16 vCPUs (AMD EPYC)."]}}